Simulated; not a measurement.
{"step": "cyclo[C(C(C)(CH3))CHCHC(CH2)CHCH]* → cyclo[C(C(C)(CH3))CHCC(CH2)CHCH]* + H*", "face": "Ru(0001)", "about": "Part of a network of reactions for the thermal atomic layer deposition of Ru on itself. The slab was cut from the crystal at rev-vdW-DF2's lattice (a = 2.711, c = 4.276 Å), and is 6.4 Å thick, with its lowest 50% of atoms held. In rev-vdW-DF2's tests of this slab with Cl, CO and an adatom, a finer k-mesh than the energies' moved an energy of adsorption by up to 0.01 eV (0.5%), a wider cell (where the site was the same) by 0.01 eV (0.6%), and more held layers by 0.07 eV (3.3%), where the percentages are of those energies' mean size.", "method": "Plane-wave PAW DFT in our DFT code. rev-vdW-DF2 made the structures and vibrations, from starts that learned potentials proposed, and r²SCAN+rVV10, optB88-vdW and RPBE are single points on those structures. optB88-vdW is close kin to rev-vdW-DF2, so their agreement shows little, and RPBE has no dispersion, so it binds large fragments too weakly. A star marks what is adsorbed. Each fragment is alone in its cell on a clean face, where a film that grows is crowded and rough. Energies are electronic, with no zero-point energy unless they say so. The slab is Ru100, with its lowest 50 atoms held, in a cell of 1.59 nm² by 25 Å, with a dipole correction. Its k-mesh is 2×2 shifted for structures and 3×3 shifted for energies, which are extrapolated from a Gaussian smearing of 0.2 eV. Each energy had a search for lower electronic states. rev-vdW-DF2's also tested for a magnet, and the other methods have spin only where it found one. Wavenumbers are with the slab held still, so by the reduced mass the stretch of a bond to one of its atoms is too low, by up to about half where that atom is much the lighter. Reactants and products are each at their lowest found, and apart, from runs that aren't among those timed here. Atoms count as bonded within 1.22 times the sum of their covalent radii plus 0.1 Å, and hollows of different stacking aren't told apart.", "search": "The learned potential PET-MAD began 18 scans and 40 guesses with the bonds half made, and refined the lowest, which it also tried at 24 other places. Another learned potential climbed from 32 copies of the lowest tops. DFT tried 2 of the lowest paths, and a lower one may exist. Moves between sites and conformers are taken to be faster than the step. One calculator jumped between all these structures, which is the likely cause of any warning on its trajectory's energy.", "known_errors": ["Against 15 barriers of small molecules on Ru, Rh, Ir and NiAl, derived from measurements (three are those of functionals that match molecular beams, one of them RPBE), the mean absolute error was 0.41 eV (46% of the mean size) in rev-vdW-DF2, 0.50 (55%) in r²SCAN+rVV10, 0.35 (39%) in optB88-vdW and 0.16 (18%) in RPBE. On average rev-vdW-DF2 put the 7 from the gas 0.56 eV (77%) too low, the 5 splittings on the surface 0.29 eV (31%) too low and the 3 recombinations 0.28 eV (22%) too high. In rev-vdW-DF2, 29 differences between them of over 0.2 eV (0.87 on average) were 58% off, and 86% had the right sign. So rev-vdW-DF2 missed our pass mark (0.2 eV and 25%, with differences under 50% off and 85% right in sign). RPBE met it. Trends between faces are barely tested. No measured case had a halogen, a precursor or a large ligand, or was on Mo or a silicide.", "A random 162 steps were searched again on PET-MAD alone, about three times as hard and from another seed. In rev-vdW-DF2 its top was over 0.1 eV lower (about 14% of a typical barrier) in 24, and that much higher in 11. Only 10 of the lower ones were converged saddles that lead to the products, and those were at most 0.5 eV lower.", "As a test of the program alone, VASP made r²SCAN+rVV10 single points on the same structures for 1099 steps of smaller fragments without spin. Its barriers differed from our DFT code's by a mean 0.004 eV (0.6% of their mean size), and by at most 0.03."], "outcome": "The top is a saddle that was converged on DFT's forces, with a negative curvature along its mode. DFT relaxations from its two sides gave the structures before and after it. Those could stop at 0.05 eV/Å, so either may be a shelf and no true minimum.", "top_above_the_reactants_eV": {"rev-vdW-DF2": 0.89, "r²SCAN+rVV10": 0.91, "optB88-vdW": 1.01, "RPBE": 1.01, "range": "0.12 eV, 13% of their mean size (0.12 eV without RPBE)"}, "reaction_energy_eV": {"rev-vdW-DF2": 0.3, "r²SCAN+rVV10": 0.27, "optB88-vdW": 0.43, "RPBE": 0.42, "range": "0.16 eV, 45% of their mean size (0.16 eV without RPBE)", "signs": "agree"}, "rates": {"about": "By transition-state theory, at kT/h over the highest in free energy of the top and the two sides, with no tunnelling, diffusion or count of equivalent paths. Where two fragments meet, a constant is per site, and is to be multiplied by both coverages. The adsorbate's atoms vibrate harmonically on a rigid slab, with imaginary modes and those under 50 cm⁻¹ raised to that, which understates the entropy of what is loosely bound.", "°C": [200, 300, 400], "forward": {"rev-vdW-DF2_zero_point_change_to_the_top_eV": -0.21, "rev-vdW-DF2_prefactor_over_the_top_at_300_°C_per_s": "7.1e+12", "log10_rate_constant_per_s": {"rev-vdW-DF2": [5.5, 6.9, 7.9], "r²SCAN+rVV10": [5.3, 6.7, 7.7], "optB88-vdW": [4.2, 5.8, 6.9], "RPBE": [4.3, 5.8, 6.9], "range": [1.3, 1.1, 1.0], "range_without_RPBE": [1.3, 1.1, 1.0]}}, "backward": {"rev-vdW-DF2_zero_point_change_to_the_top_eV": -0.03, "rev-vdW-DF2_prefactor_over_the_top_at_300_°C_per_s": "1.3e+13", "log10_rate_constant_per_s": {"rev-vdW-DF2": [7.0, 8.1, 8.9], "r²SCAN+rVV10": [6.5, 7.7, 8.5], "optB88-vdW": [7.1, 8.2, 9.0], "RPBE": [7.0, 8.1, 8.9], "range": [0.6, 0.5, 0.5], "range_without_RPBE": [0.6, 0.5, 0.5]}}}, "in_rev-vdW-DF2": {"apart": {"cyclo[C(C(C)(CH3))CHCHC(CH2)CHCH]*": "C to 3 Ru; C to 1 Ru (×8)", "cyclo[C(C(C)(CH3))CHCC(CH2)CHCH]*": "C to 3 Ru; C to 1 Ru (×5); C to 2 Ru (×2)", "H*": "H to 3 Ru"}, "along_the_path": {"before": {"eV_against_the_top_on_the_structures_mesh": -0.89, "parting_C16–H17_Å": 1.1, "bonded": "C to 3 Ru; C to 1 Ru (×8)"}, "top": {"eV_against_the_top_on_the_structures_mesh": 0.0, "parting_C16–H17_Å": 1.66, "bonded": "C to 3 Ru; C to 1 Ru (×5); C to 2 Ru (×2); H to 1 Ru"}, "after": {"eV_against_the_top_on_the_structures_mesh": -0.58, "parting_C16–H17_Å": 3.06, "bonded": "C to 3 Ru; C to 1 Ru (×5); C to 2 Ru (×2); H to 3 Ru"}}, "at_the_top": {"bonds_to_the_slab_Å": {"C1–Ru(s)": [2.0, 2.05, 2.08], "C2–Ru(s)": [2.2], "C7–Ru(s)": [2.44], "C8–Ru(s)": [2.26], "C12–Ru(s)": [2.11], "C13–Ru(s)": [2.29, 2.48], "C16–Ru(s)": [2.12, 2.22], "H17–Ru(s)": [1.68], "C18–Ru(s)": [2.12]}, "own_bonds_Å": {"C1–C2": 1.45, "C2–C3": 1.51, "C2–C7": 1.49, "C7–C8": 1.47, "C8–C10": 1.43, "C10–C12": 1.45, "C12–C13": 1.46, "C12–C16": 1.47, "C7–C18": 1.46, "C16–C18": 1.47}, "bader_charge_e": -1.16, "bader_charges_e": {"C1": -0.51, "C2": -0.07, "C3": 0.03, "C7": -0.06, "C8": -0.11, "C10": -0.08, "C12": -0.09, "C13": -0.21, "C16": -0.22, "C18": -0.11}, "work_function_eV": {"clean": 5.29, "with_it": 4.52}, "d_band_centre_of_the_bonded_atoms_when_clean_eV": -1.46, "largest_move_of_a_slab_atom_Å": 0.2, "wavenumbers_cm-1": "886i 121 124 148 169 218 242 259 287 335 375 388 406 438 451 476 519 536 566 581 599 655 666 685 729 758 788 839 913 927 940 956 994 1007 1080 1116 1178 1194 1218 1255 1273 1302 1346 1351 1372 1409 1421 1426 1750 2823 2916 2984 3000 3013 3025 3053 3090", "structure_Å": "C1 0.00 0.00 1.29; C2 -0.17 1.16 2.14; C3 0.87 1.51 3.18; H4 0.52 1.21 4.18; H5 1.08 2.59 3.21; H6 1.81 0.99 2.96; C7 -1.47 1.90 2.12; C8 -1.43 3.36 2.25; H9 -0.54 3.81 2.71; C10 -2.63 4.12 2.26; H11 -2.61 5.15 2.61; C12 -3.93 3.50 2.05; C13 -5.14 4.30 1.94; H14 -5.09 5.30 2.39; H15 -6.08 3.78 2.19; C16 -3.93 2.07 1.69; H17 -5.38 1.28 1.85; C18 -2.77 1.26 2.07; H19 -2.88 0.22 2.39; Ru(s) -1.32 -0.82 0.04; Ru(s) 1.49 -0.77 0.13; Ru(s) 0.13 1.63 0.02; Ru(s) -2.60 1.56 -0.02; Ru(s) -1.24 3.99 0.09; Ru(s) -3.98 3.99 -0.01; Ru(s) -6.69 3.95 0.03; Ru(s) -5.32 1.52 0.18"}}, "notes": ["Whatever has over nine atoms other than H is in a wider cell than the rest. Each energy is taken against its own cell's clean slab."], "run_times": ["a search for a fragment's poses with the learned potential PET-MAD (119 atoms): 949 s on 16 vCPUs (AMD EPYC).", "a search for a step's saddles with the learned potential PET-MAD (119 atoms): 1,606 s on 16 vCPUs (AMD EPYC).", "rev-vdW-DF2 search for a saddle and its ends in our DFT code, with the learned potential PET-MAD choosing the steps (119 atoms): 2,256 s on 16 vCPUs (AMD EPYC).", "rev-vdW-DF2 relaxation of a slab in our DFT code (100 atoms): 82 s on 16 vCPUs (AMD EPYC).", "rev-vdW-DF2 single point on a slab in our DFT code, with a search for lower electronic states, 3 runs (100 to 119 atoms): 47 to 1,202 s each on 16 vCPUs (AMD EPYC).", "r²SCAN+rVV10 single point on a slab in our DFT code, with a search for lower electronic states, 2 runs (100 to 119 atoms): 266 to 489 s each on 16 vCPUs (AMD EPYC).", "optB88-vdW single point on a slab in our DFT code, with a search for lower electronic states, 2 runs (100 to 119 atoms): 78 to 165 s each on 16 vCPUs (AMD EPYC).", "RPBE single point on a slab in our DFT code, with a search for lower electronic states, 2 runs (100 to 119 atoms): 54 to 133 s each on 16 vCPUs (AMD EPYC).", "searches for saddles and their ends with a learned potential, and not DFT (119 atoms): 34 s on one shared H100.", "rev-vdW-DF2 force constants of an adsorbate by finite differences in our DFT code, 4 runs (119 atoms): 1,259 to 1,487 s each on 16 vCPUs (AMD EPYC)."]}